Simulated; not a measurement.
{"formula": "Rb2KVI6", "space_group": "R-3", "property": "magnetic ordering temperature, exchange couplings and magnons", "method": {"name": "r²SCAN+U+rVV10 (U = 1 eV on V) fit to collinear orders' energies, with a classical Monte Carlo", "program": "The DFT code and UppASD 6.0.2", "known_error": "On oxides and fluorides with a U it was mostly too low, and came within a quarter of the measured ordering temperature for 7 of 9 in our first test but only 1 of 11 in a second, where it gave 0.1 to 2 times the measured one, and it was far too high for a ferromagnetic iodide."}, "notes": ["These values belong to the calculated collinear order, which may well not be the real one, and another order would have others.", "The couplings are from the energies of collinear orders, with the relaxed crystal held. 10 runs were made, in cells of up to 40 atoms. The k-meshes have 6 to 18 points.", "The Curie–Weiss temperature is much rougher than an ordering temperature, and can have the wrong sign where couplings compete.", "A coupling's neighbours are the number of such pairs that an atom of its first site has, on average.", "With the same couplings, quantum spins S would have mean-field and Curie–Weiss temperatures (S + 1)/S times as large as these classical ones.", "With a U the couplings and magnons may still be too strong. Classical spins order too low, which can hide that in the temperature.", "The values leave out spin–orbit coupling.", "The remaining notes are on the crystal's structure and ground state.", "In our tests on five chlorides and bromides, the gap in r²SCAN with a U was up to 1.5 eV too narrow.", "With spin–orbit coupling a gap in r²SCAN+U+rVV10 is usually too narrow, so it needn't be nearer the real one than the gap without.", "r²SCAN+U+rVV10 can choose the wrong magnetic order, or give one to a crystal that really has none."], "caution": "Some of these results are doubtful; see the notes after them.", "values": {"curie_temperature_K": 3.7, "mean_field_temperature_K": 5.1, "curie_weiss_temperature_K": 5.1, "model_keeps_the_order": true, "magnon_bandwidth_meV": 2.4, "mean_spins_with_what_they_induce_μB": {"V": 2.0}, "chief_couplings": [{"pair": "V–V", "distance_Å": 8.15, "neighbours": 6, "J_meV": 0.2}, {"pair": "V–V", "distance_Å": 8.73, "neighbours": 6, "J_meV": 0.02}]}, "structure": {"cell": {"a": 8.726, "c": 19.224}, "sites": [["Rb", "6c", 0, 0, 0.2556], ["K", "3a", 0, 0, 0], ["V", "3b", 0, 0, 0.5], ["I", "18f", 0.0452, 0.4385, 0.2489]], "relaxed_in": "r²SCAN+U+rVV10 (U = 1 eV on V)", "starting_structure": "a calculated one from the Alexandria database"}, "ground_state": {"method": "r²SCAN+U+rVV10", "program": "dft", "energy_above_hull_meV_per_atom": 42, "magnetic_order": "ferromagnetic", "kind_of_order_is_decided_in_this_method": false}, "notes_on_the_results": {"notes": ["They are fitted to E = −Σ J e·e over pairs of unit vectors, so a positive J favours parallel spins. There are 2 couplings, out to 8.7 Å, which take in those of longer bonds. The fit misses the energies by 0.02 meV per spin, where those energies span 1.2 meV per spin.", "All of one atom's couplings add up to: V +1.31 meV.", "In the model this order is stable against every small turn, so no spiral, canting or other order lies lower.", "The order's stiffness depends on distant couplings, which stand in for all longer ones, so the Monte Carlo's figure is rough.", "The magnons are from linear spin-wave theory without anisotropy, and the stiffness D of ħω = Dq² is 13 meV Å², the geometric mean of three principal values that run from 9.5 to 25. That is an exchange stiffness A of 0.02 pJ/m. But the long waves depend too much on distant couplings for that to be given as a value.", "The remaining notes are on the crystal's structure and ground state.", "The magnetic order is undecided, since the lowest states are too close to rank with confidence. The spins lie 8.2 Å or more apart and hardly couple, so they would be paramagnetic at all but the lowest temperatures.", "The gap depends on the order: in r²SCAN+U+rVV10 and on the same k-points, another state, with opposed spins and no net moment, has a gap that is 0.05 eV wider."]}, "run_times": {"this_property": ["r²SCAN+U+rVV10 single point, 10 runs (spin-polarised): from 14 s (20 atoms, 16 k-points) to 71 s (40 atoms, 6 k-points) on 16 vCPUs (Intel Xeon), summing to 5.4 min.", "UppASD, classical Heisenberg Monte Carlo temperature scan with the model's ground state and spin waves (1 spin and 6 couplings per cell, supercells of some thousands of spins): 27 s on 16 vCPUs (AMD EPYC).", "Together these used 94 vCPU-minutes."]}}